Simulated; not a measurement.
{"formula": "C17H13ClN2O", "space_group": "P-1", "property": "band gap", "method": {"name": "HSE06, without phonons or spin–orbit coupling, but for the values that name the coupling", "program": "dft", "known_error": ""}, "notes": ["Coordinates of k are in the reciprocal axes of the conventional cell."], "structure": {"cell": {"a": 7.511, "b": 8.641, "c": 11.752, "alpha": 103.24, "beta": 93.16, "gamma": 106.31}, "sites": [["C", "2i", 0.0097, 0.1429, 0.1606], ["C", "2i", 0.017, 0.0075, 0.2096], ["C", "2i", 0.119, 0.0506, 0.7192], ["C", "2i", 0.0985, 0.3432, 0.5239], ["C", "2i", 0.1038, 0.436, 0.638], ["C", "2i", 0.142, 0.7898, 0.8187], ["C", "2i", 0.1497, 0.2018, 0.0919], ["C", "2i", 0.1616, 0.9341, 0.1852], ["C", "2i", 0.2605, 0.9803, 0.6991], ["C", "2i", 0.2513, 0.2922, 0.4887], ["C", "2i", 0.2732, 0.8508, 0.7498], ["C", "2i", 0.2645, 0.4804, 0.7187], ["C", "2i", 0.2673, 0.564, 0.8432], ["C", "2i", 0.2876, 0.127, 0.0696], ["C", "2i", 0.293, 0.9915, 0.1158], ["C", "2i", 0.4104, 0.3387, 0.5698], ["C", "2i", 0.4208, 0.4343, 0.6834], ["H", "2i", 0.018, 0.5291, 0.3346], ["H", "2i", -0.0264, 0.3075, 0.4613], ["H", "2i", 0.1094, 0.1514, 0.6813], ["H", "2i", 0.1488, 0.3067, 0.0562], ["H", "2i", 0.1497, 0.6948, 0.9631], ["H", "2i", 0.1663, 0.8309, 0.2224], ["H", "2i", 0.2469, 0.2177, 0.4003], ["H", "2i", 0.3663, 0.0257, 0.6455], ["H", "2i", 0.3902, 0.8016, 0.7367], ["H", "2i", 0.3922, 0.1724, 0.0153], ["H", "2i", 0.4021, 0.9331, 0.0974], ["H", "2i", 0.4603, 0.5782, 0.0767], ["H", "2i", 0.4519, 0.5281, 0.256], ["O", "2i", 0.3613, 0.6089, 0.0356], ["N", "2i", 0.1582, 0.6661, 0.8753], ["N", "2i", 0.3645, 0.5234, 0.9194], ["Cl", "2i", 0.3993, 0.7279, 0.4713]], "relaxed_in": "r²SCAN+rVV10", "starting_structure": "a measured one from the Crystallography Open Database"}, "values": {"band_gap_eV": 3.23, "gap_type": "indirect", "valence_top_at": "zone-boundary point k = (0.5, −0.5, 0.5)", "conduction_bottom_at": "zone-boundary point k = (0, 0, 0.5)", "least_direct_gap_eV": 3.34, "least_direct_gap_at": "zone-boundary point k = (0, 0.5, 0)", "band_gap_with_spin_orbit_eV": 3.23}, "ground_state": {"method": "r²SCAN+rVV10", "program": "dft", "energy_above_hull_meV_per_atom": 274, "band_gap_eV": 2.53, "magnetic_order": "none"}, "notes_on_the_results": {"notes": ["Spin–orbit coupling doesn't change the gap in r²SCAN on this structure, and so is taken not to change HSE06's.", "The remaining notes are on the crystal's structure and ground state.", "Its volume ends 5% smaller than in the measured structure from which it began. The calculation leaves out thermal and zero-point expansion."]}, "run_times": {"this_property": ["HSE06 single point with band energies (68 atoms, 18 k-points, bands at 6 k-points): 34 s on 32 vCPUs (Intel Xeon).", "r²SCAN single point, 2 runs (68 atoms): 10 s (18 k-points) and 19 s (60 k-points) on 16 vCPUs (AMD EPYC).", "r²SCAN single point with band energies, 3 runs (68 atoms, 18 k-points): from 11 s (bands at 15 k-points) to 40 s (bands at 96 k-points) on 16 vCPUs, summing to 78 s.", "r²SCAN+SOC single point with band energies (68 atoms, 18 k-points, with a search for the band edges over many further k-points): 26 s on 16 vCPUs (AMD EPYC).", "Together these used 54 vCPU-minutes.", "Of these, the runs added for a study of the band edges with spin–orbit coupling (methods run: r²SCAN, r²SCAN+SOC) used 35 vCPU-minutes.", "A calculation may also rest on runs that weren't added for it."]}}